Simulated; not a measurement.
{"formula": "Y2Mn3FeSi4", "space_group": "P-4m2", "property": "magnetic moments under pressure", "method": {"name": "r²SCAN, from cells of slightly less and more volume with the shape and atoms relaxed, at 0 K", "program": "dft", "known_error": "In our tests of r²SCAN on three strongly magnetic metals, the net moment's fall with pressure was within 12% of the measured one in two of them, but three times too small in YFe₂, and in 29 crystals whose d ln m/d ln V was 1 or more, another meta-GGA found no magnetic order in half, and typically differed by a factor of two in the rest."}, "notes": ["The remaining notes are on the crystal's structure and ground state.", "r²SCAN can give a metal moments that are too large, or that the real one lacks, and can choose the wrong order."], "caution": "The crystal's structure or ground state is in some doubt; see the notes after the results.", "values": {"log_moment_slope_with_log_volume": 1.17, "hydrostatic_bulk_modulus_GPa": 95.7}, "structure": {"cell": {"a": 3.954, "c": 10.459}, "sites": [["Y", "2g", 0, 0.5, 0.2536], ["Mn", "1a", 0, 0, 0], ["Mn", "1b", 0.5, 0.5, 0], ["Mn", "1c", 0.5, 0.5, 0.5], ["Fe", "1d", 0, 0, 0.5], ["Si", "2g", 0, 0.5, 0.6298], ["Si", "2g", 0, 0.5, 0.8599]], "relaxed_in": "r²SCAN", "starting_structure": "a guess, made by putting other elements into another crystal's structure, and relaxing or resizing it with learned potentials"}, "ground_state": {"method": "r²SCAN", "program": "dft", "energy_above_hull_meV_per_atom": 0, "magnetic_order": "ferrimagnetic", "kind_of_order_is_decided_in_this_method": false}, "notes_on_the_results": {"notes": ["With 2% less and more volume (steps of 0.02 in ln V), and the shape and atoms relaxed, in the same magnetic order, the pressure changes by +1.98 and −1.85 GPa, which is a bulk modulus of 95.7 GPa. Each 1% of volume changes a by 0.36% and c by 0.29%.", "The integral of the spin density's size, which is 1.39 μB per atom, changes by −2.45% when squeezed and by +2.22% when stretched, so d ln m/d ln V is 1.17. The net moment changes by −0.132 and +0.122 μB per formula unit.", "The remaining notes are on the crystal's structure and ground state.", "The magnetic order is undecided, since the lowest states are too close to rank with confidence."]}, "run_times": {"this_property": ["r²SCAN relaxation in a fixed cell, 5 runs (10 atoms, 588 k-points, spin-polarised): from 20 s (3 steps) to 34 s (4 steps) on 16 vCPUs (AMD EPYC), summing to 2.0 min."]}}